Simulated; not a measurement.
{"subject": "A step of wet etching: the Si–C bond of Si(OSiH₃)₃–CH₃, attacked in water by two HF, with 3 further water molecules", "context": "The cluster is a free molecule that stands for one site of a low-k organosilicate, with no lattice to hold it. The etchant is met in concentrated HF. Clusters and etchants are crossed systematically, so this needn't be a workable etch, and one step's rate isn't a film's etch rate.", "cluster_smiles": "[SiH3]O[Si:1](O[SiH3])(O[SiH3])[CH3:2]", "etchant_smiles": "[FH:3].F", "numbered_atoms": "1 is the centre, 2 leaves it, and 3 or an atom like it attacks. Protons on N, O, S and halogens are free to move, so the names are of the starting forms.", "total_charge": 0, "method": {"search": "A learned potential (OrbMol-v2), with a correction for the solvent that we fitted to DFT, searched at random for the complexes, intermediates and saddles, with protons passing directly or by way of the other molecules. It kept only paths on which the named etchant breaks the named bond, though a water may bind the centre too, and which leave the cluster's other bonds whole. So an attack by another of the molecules, on another bond or on a capping group may be faster. Most of that search ran on a quicker network that we taught to copy the potential, which then refined the lowest. All structures are closed shells, so no path by way of radicals, or of the solid's own electrons and holes, was searched.", "structures_and_vibrations": "B3LYP-D4 in PySCF, in a C-PCM continuum of water with SMD's radii (but at least 2 Å for metals), then converged the lowest candidates, followed each saddle downhill to both its ends by relaxations in short steps, and gave the vibrations, by differences of its forces. Its basis is def2-SVP on H to F, and def2-TZVP on heavier atoms without the main groups' f functions, with diffuse functions on N, chalcogens and halogens. Every structure, vibration and energy here is from DFT or beyond. ", "energies": "Final energies are single points by PySCF, in the def2-TZVPD basis with density fitting, in SMD's continuum of water at 25 °C, with SMD18's radii for Br and I and at least 2 Å for each metal. Elements past Kr have def2's scalar-relativistic core potentials, and there is no other relativity, no spin–orbit coupling and no counterpoise correction. The second continuum is C-PCM, with 1.2 times the van der Waals radii (1.32 Å for H, and at least 2.4 Å for metals) and no surface tensions. The values in a vacuum are on the same structures. There most ions with two or more negative charges don't bind their last electrons, which only the basis holds in. CCSD(T) is a composite estimate of its basis limit in a vacuum, with ωB97M-V's solvation energy added: Hartree–Fock in quadruple zeta, MP2's correlation extrapolated from triple and quadruple zeta (both by PySCF), and Psi4's DLPNO-CCSD(T) less its local MP2 in triple zeta, with its normal cut-offs, but for a tight one on pairs and looser ones on triples. The bases are jun-cc-pV(n+d)Z for H, B to F and Al to Cl, cc-pwCVnZ for the d block, and aug-cc-pwCVnZ less its highest diffuse shell for the heavier p block, with core potentials from Cu on. The d block's outer cores and the heavier p block's d shells are correlated, and other cores are frozen. On 14 small reactions of ours, the local approximation was 0.014 eV (0.6% of their mean size) from canonical CCSD(T) on average, and at most 0.04 eV (3%), and bound every complex a little too weakly.", "charges_and_bond_orders": "Charges, Wiberg's bond orders (both in intrinsic atomic orbitals) and frontier levels are ωB97M-V's in SMD. Atoms are numbered by their lines in that point's own structure, and angles are in degrees.", "free_energies": "A free energy adds to each method's energy the zero-point and thermal terms of a rigid rotor and harmonic oscillator, with Grimme's free-rotor entropy for soft modes, at 1 mol/L. Each state is the lowest arrangement that was found for it, with no symmetry number or entropy of conformers, so values are for one bond. Changes of conformer and of hydrogen bonds, the moves of protons away from an intermediate's centre or within the reactants' and products' complexes, and a metal's uptake of water are all taken to be fast.", "barriers_and_rates": "The barrier is the largest rise in free energy along the path, from the separate reactants, their complex, or any intermediate that is reached before that rise's top. B3LYP-D4, with estimated thermal terms, judges which minima off the path are so reached. But where such a minimum seemed deep enough to raise the barrier, and its way in lay within about 30 kJ/mol of that top, ωB97M-V at 25 °C settles it for all methods. Every method's barrier is along the path that is lowest by ωB97M-V, which needn't be its own lowest. Rates are Eyring's, with no tunnelling or recrossing. The continuum is that of pure water at 25 °C at every temperature, which is a rough stand-in for a hot or concentrated bath, and its own entropy is counted in the energy. Bringing molecules together costs a gas's entropy here, so a barrier from the separate reactants probably grows too fast with temperature, by roughly 15 kJ/mol in 100 K, and these rates give no reliable activation energy."}, "known_errors": "These calculations missed their check against measurements, in every method. On 31 measured rates of molecules in water, ωB97M-V's barriers are 13 kJ/mol (17%) off on average, which is over a hundredfold in rate. It orders 49 of 53 clearly different pairs of molecules' rates rightly, but its differences are about as far off as the measured ones are large. Against 19 etch rates of Si, Ge and their compounds, each taken as one site's barrier, it's 27 kJ/mol (30%) off, and orders only 16 of 21 clear pairs rightly, so it doesn't predict selectivities. Its 22 activation energies are 30 kJ/mol (51%) too low on average. No molecule tested an oxidation, fluoride's attack on Si, or any bond of Si or Ge but Si–O, and nothing tested HfO₂, ZrO₂, a low-k film or any III–V compound but AlN. In our own tests, three new searches in place of the one, with an earlier and less thorough way of following them up, moved 102 barriers by 4 kJ/mol (6%) on average, 13 of them by over 10, and by at most 26. Converging and vibrating the structures again in a triple-zeta basis on every atom moved 21 smaller cases' barriers by 1.2 kJ/mol (1.4%) on average, and by at most 4. The forces leave out the grid's response. Adding it, on a finer grid, moved 34 structures' free energies by 0.3 kJ/mol on average (0.4% of a typical barrier), and by at most 3.", "separate_reactants": {"about": "The zero of every level is the cluster alone at 1 mol/L, and the etchant together with its waters at 1 mol/L, each in the continuum. That leaves out the coming together of HF and HF from a dilute bath, whose free energy is +4 kJ/mol by ωB97M-V at 1 mol/L, from three waters round each.", "cluster": {"centre": "Si2", "centre's_charge": 1.84, "centre's_neighbours": [{"atoms": "Si2–C1", "group": "CH₃, which leaves", "length_ang": 1.834, "bond_order": 0.82, "charge": -0.93}, {"atoms": "Si2–O3", "group": "O(Si)", "length_ang": 1.637, "bond_order": 0.72, "charge": -1.01, "hydrogen_bonds_accepted": 0, "angle_from_the_leaving_atom": 111}, {"atoms": "Si2–O5", "group": "O(Si)", "length_ang": 1.637, "bond_order": 0.72, "charge": -1.01, "hydrogen_bonds_accepted": 0, "angle_from_the_leaving_atom": 111}, {"atoms": "Si2–O7", "group": "O(Si)", "length_ang": 1.637, "bond_order": 0.72, "charge": -1.01, "hydrogen_bonds_accepted": 0, "angle_from_the_leaving_atom": 111}], "highest_filled_eV": -10.901, "lowest_empty_eV": 0.839}, "etchant_with_its_waters": {"molecules": "2 HF + 3 H₂O", "highest_filled_eV": -11.835}}, "mechanism": "associative: the centre takes a new group, and the bond breaks afterwards", "lowest_path_found": [{"point": "the reactants' complex", "molecules": "Si₄CH₁₂O₃ + 2 HF + 3 H₂O", "free_energy_at_25_C_kJ_per_mol": {"ωB97M-V": 35.5, "PBE0-D3(BJ)": 32.6, "r²SCAN-D4": 31.8, "LC-ωPBE-D3(BJ)": 35.8, "ωB97M-V in C-PCM": 39.1}, "energy_without_thermal_terms_by_ωB97M-V_kJ_per_mol": -28.7, "centre": "Si3", "centre's_charge": 1.83, "centre's_neighbours": [{"atoms": "Si3–C8", "group": "CH₃, which leaves", "length_ang": 1.831, "bond_order": 0.83, "charge": -0.93}, {"atoms": "Si3–O2", "group": "O(Si)", "length_ang": 1.648, "bond_order": 0.71, "charge": -1.0, "hydrogen_bonds_accepted": 1, "angle_from_the_leaving_atom": 110}, {"atoms": "Si3–O4", "group": "O(Si)", "length_ang": 1.649, "bond_order": 0.7, "charge": -1.0, "hydrogen_bonds_accepted": 1, "angle_from_the_leaving_atom": 111}, {"atoms": "Si3–O6", "group": "O(Si)", "length_ang": 1.627, "bond_order": 0.74, "charge": -1.0, "hydrogen_bonds_accepted": 0, "angle_from_the_leaving_atom": 114}]}, {"point": "saddle 1", "what": "Between the two ends of its descents, Si3–F10 forms and H33 moves from F10 to O13.", "unstable_mode_per_cm": "134i", "that_mode_mostly_changes": ["Si3–F10", "F10–H33"], "free_energy_at_25_C_kJ_per_mol": {"ωB97M-V": 81.8, "PBE0-D3(BJ)": 90.9, "r²SCAN-D4": 80.2, "LC-ωPBE-D3(BJ)": 88.5, "ωB97M-V in C-PCM": 93.4}, "energy_without_thermal_terms_by_ωB97M-V_kJ_per_mol": 6.0, "centre": "Si3", "centre's_charge": 1.78, "centre's_neighbours": [{"atoms": "Si3–C8", "group": "CH₃, which leaves", "length_ang": 1.854, "bond_order": 0.82, "charge": -0.91}, {"atoms": "Si3–O2", "group": "O(Si)", "length_ang": 1.666, "bond_order": 0.69, "charge": -0.99, "hydrogen_bonds_accepted": 1, "angle_from_the_leaving_atom": 120}, {"atoms": "Si3–O4", "group": "O(Si)", "length_ang": 1.645, "bond_order": 0.72, "charge": -0.99, "hydrogen_bonds_accepted": 0, "angle_from_the_leaving_atom": 121}, {"atoms": "Si3–O6", "group": "O(Si)", "length_ang": 1.746, "bond_order": 0.55, "charge": -0.97, "hydrogen_bonds_accepted": 1, "angle_from_the_leaving_atom": 99}, {"atoms": "Si3–F10", "group": "F", "length_ang": 2.097, "bond_order": 0.24, "charge": -0.6, "hydrogen_bonds_accepted": 1, "angle_from_the_leaving_atom": 85}], "other_changing_bonds": [{"atoms": "F10–H33", "length_ang": 1.338, "bond_order": 0.25}, {"atoms": "O13–H33", "length_ang": 1.068, "bond_order": 0.58}]}, {"point": "intermediate 1", "what": "an adduct", "molecules": "Si₄CH₁₂O₃F⁻ + HF + H₃O⁺ + 2 H₂O", "free_energy_at_25_C_kJ_per_mol": {"ωB97M-V": 71.7, "PBE0-D3(BJ)": 77.8, "r²SCAN-D4": 67.3, "LC-ωPBE-D3(BJ)": 76.8, "ωB97M-V in C-PCM": 84.0}, "energy_without_thermal_terms_by_ωB97M-V_kJ_per_mol": -7.5, "centre": "Si3", "centre's_charge": 1.79, "centre's_neighbours": [{"atoms": "Si3–C8", "group": "CH₃, which leaves", "length_ang": 1.865, "bond_order": 0.8, "charge": -0.9}, {"atoms": "Si3–O2", "group": "O(Si)", "length_ang": 1.699, "bond_order": 0.64, "charge": -0.98, "hydrogen_bonds_accepted": 1, "angle_from_the_leaving_atom": 120}, {"atoms": "Si3–O4", "group": "O(Si)", "length_ang": 1.663, "bond_order": 0.69, "charge": -0.99, "hydrogen_bonds_accepted": 0, "angle_from_the_leaving_atom": 123}, {"atoms": "Si3–O6", "group": "O(Si)", "length_ang": 1.844, "bond_order": 0.45, "charge": -0.95, "hydrogen_bonds_accepted": 1, "angle_from_the_leaving_atom": 94}, {"atoms": "Si3–F10", "group": "F", "length_ang": 1.778, "bond_order": 0.44, "charge": -0.62, "hydrogen_bonds_accepted": 1, "angle_from_the_leaving_atom": 90}]}, {"point": "saddle 2", "what": "Between the two ends of its descents, Si3–C8 breaks, H27 moves from F9 to C8 and H32 moves from O13 to F9.", "unstable_mode_per_cm": "1036i", "that_mode_mostly_changes": ["F9–H27", "C8–H27"], "free_energy_at_25_C_kJ_per_mol": {"ωB97M-V": 177.0, "PBE0-D3(BJ)": 179.3, "r²SCAN-D4": 159.0, "LC-ωPBE-D3(BJ)": 181.7, "ωB97M-V in C-PCM": 190.5}, "energy_without_thermal_terms_by_ωB97M-V_kJ_per_mol": 102.3, "centre": "Si3", "centre's_charge": 1.86, "centre's_neighbours": [{"atoms": "Si3–C8", "group": "CH₄, which leaves", "length_ang": 2.064, "bond_order": 0.44, "charge": -0.86}, {"atoms": "Si3–O2", "group": "O(Si)", "length_ang": 1.706, "bond_order": 0.59, "charge": -1.03, "hydrogen_bonds_accepted": 0, "angle_from_the_leaving_atom": 87}, {"atoms": "Si3–O4", "group": "O(Si)", "length_ang": 1.66, "bond_order": 0.69, "charge": -1.01, "hydrogen_bonds_accepted": 0, "angle_from_the_leaving_atom": 114}, {"atoms": "Si3–O6", "group": "O(Si)", "length_ang": 1.674, "bond_order": 0.68, "charge": -0.98, "hydrogen_bonds_accepted": 1, "angle_from_the_leaving_atom": 130}, {"atoms": "Si3–F10", "group": "F", "length_ang": 1.722, "bond_order": 0.48, "charge": -0.6, "hydrogen_bonds_accepted": 1, "angle_from_the_leaving_atom": 84}], "other_changing_bonds": [{"atoms": "C8–H27", "length_ang": 1.314, "bond_order": 0.46}, {"atoms": "F9–H27", "length_ang": 1.257, "bond_order": 0.3}, {"atoms": "F9–H32", "length_ang": 1.453, "bond_order": 0.19}, {"atoms": "O13–H32", "length_ang": 1.031, "bond_order": 0.64}]}, {"point": "the products' complex", "molecules": "Si₄H₉O₃F + CH₄ + HF + 3 H₂O", "free_energy_at_25_C_kJ_per_mol": {"ωB97M-V": -67.1, "PBE0-D3(BJ)": -51.3, "r²SCAN-D4": -66.5, "LC-ωPBE-D3(BJ)": -57.7, "ωB97M-V in C-PCM": -64.3}, "energy_without_thermal_terms_by_ωB97M-V_kJ_per_mol": -131.5, "centre": "Si3", "centre's_charge": 2.0, "centre's_neighbours": [{"atoms": "Si3–C8", "group": "CH₄, which leaves", "length_ang": 3.914, "bond_order": 0, "charge": -0.66}, {"atoms": "Si3–O2", "group": "O(Si)", "length_ang": 1.603, "bond_order": 0.76, "charge": -1.01, "hydrogen_bonds_accepted": 0}, {"atoms": "Si3–O4", "group": "O(Si)", "length_ang": 1.608, "bond_order": 0.75, "charge": -1.01, "hydrogen_bonds_accepted": 0}, {"atoms": "Si3–O6", "group": "O(Si)", "length_ang": 1.606, "bond_order": 0.75, "charge": -1.01, "hydrogen_bonds_accepted": 0}, {"atoms": "Si3–F9", "group": "F", "length_ang": 1.612, "bond_order": 0.62, "charge": -0.58, "hydrogen_bonds_accepted": 0}]}], "barrier": {"at_25_C_kJ_per_mol": {"ωB97M-V": 177.0, "PBE0-D3(BJ)": 179.3, "r²SCAN-D4": 159.0, "LC-ωPBE-D3(BJ)": 181.7, "ωB97M-V in C-PCM": 190.5}, "range_over_the_methods_kJ_per_mol": 31.5, "that_range_as_percent_of_ωB97M-V's_barrier": 18, "by_ωB97M-V_it_runs": "from the separate reactants to saddle 2", "its_parts_by_ωB97M-V_kJ_per_mol": {"energy_in_a_vacuum": 112.9, "the_continuum": -10.6, "zero_point_energy": 9.0, "thermal_enthalpy": -5.1, "minus_T_times_entropy": 70.8}, "the_same_rise_by_the_structures'_B3LYP-D4_kJ_per_mol": 199.3}, "rates": [{"celsius": 25, "barrier_by_ωB97M-V_kJ_per_mol": 177.0, "log10_of_the_rate_per_second_with_1_mol_per_L_of_etchant_with_its_parts_together": {"ωB97M-V": -18.2, "PBE0-D3(BJ)": -18.6, "r²SCAN-D4": -15.1, "LC-ωPBE-D3(BJ)": -19.0, "ωB97M-V in C-PCM": -20.6}}, {"celsius": 80, "barrier_by_ωB97M-V_kJ_per_mol": 189.4, "log10_of_the_rate_per_second_with_1_mol_per_L_of_etchant_with_its_parts_together": {"ωB97M-V": -15.1, "PBE0-D3(BJ)": -15.5, "r²SCAN-D4": -12.5, "LC-ωPBE-D3(BJ)": -15.8, "ωB97M-V in C-PCM": -17.1}}], "another_path": {"mechanism": "associative: the centre takes a new group, and the bond breaks afterwards", "points": ["the reactants' complex", {"point": "saddle 3", "what": "Between the two ends of its descents, Si3–F9 forms and H26 moves from O13 to O4.", "unstable_mode_per_cm": "299i", "that_mode_mostly_changes": ["O4–H26", "O13–H26"], "free_energy_at_25_C_kJ_per_mol": {"ωB97M-V": 79.0, "PBE0-D3(BJ)": 88.7, "r²SCAN-D4": 80.1, "LC-ωPBE-D3(BJ)": 82.8, "ωB97M-V in C-PCM": 96.7}, "energy_without_thermal_terms_by_ωB97M-V_kJ_per_mol": 19.7, "centre": "Si3", "centre's_charge": 1.79, "centre's_neighbours": [{"atoms": "Si3–C8", "group": "CH₃, which leaves", "length_ang": 1.858, "bond_order": 0.8, "charge": -0.92}, {"atoms": "Si3–O2", "group": "O(Si)", "length_ang": 1.652, "bond_order": 0.71, "charge": -1.01, "hydrogen_bonds_accepted": 0, "angle_from_the_leaving_atom": 119}, {"atoms": "Si3–O4", "group": "O(Si)", "length_ang": 1.812, "bond_order": 0.47, "charge": -0.93, "hydrogen_bonds_accepted": 1, "angle_from_the_leaving_atom": 96}, {"atoms": "Si3–O6", "group": "O(Si)", "length_ang": 1.655, "bond_order": 0.7, "charge": -0.99, "hydrogen_bonds_accepted": 0, "angle_from_the_leaving_atom": 122}, {"atoms": "Si3–F9", "group": "F", "length_ang": 1.921, "bond_order": 0.33, "charge": -0.57, "hydrogen_bonds_accepted": 2, "angle_from_the_leaving_atom": 88}], "other_changing_bonds": [{"atoms": "O4–H26", "length_ang": 1.277, "bond_order": 0.35}, {"atoms": "O13–H26", "length_ang": 1.148, "bond_order": 0.48}]}, {"point": "intermediate 2", "what": "an adduct", "molecules": "Si₄CH₁₃O₃F + HF + 3 H₂O", "free_energy_at_25_C_kJ_per_mol": {"ωB97M-V": 58.1, "PBE0-D3(BJ)": 68.2, "r²SCAN-D4": 61.2, "LC-ωPBE-D3(BJ)": 64.4, "ωB97M-V in C-PCM": 64.5}, "energy_without_thermal_terms_by_ωB97M-V_kJ_per_mol": -14.5, "centre": "Si3", "centre's_charge": 1.82, "centre's_neighbours": [{"atoms": "Si3–C8", "group": "CH₃, which leaves", "length_ang": 1.856, "bond_order": 0.8, "charge": -0.92}, {"atoms": "Si3–O2", "group": "OH(Si)", "length_ang": 2.005, "bond_order": 0.32, "charge": -0.85, "hydrogen_bonds_accepted": 0, "angle_from_the_leaving_atom": 88}, {"atoms": "Si3–O4", "group": "O(Si)", "length_ang": 1.657, "bond_order": 0.69, "charge": -1.0, "hydrogen_bonds_accepted": 0, "angle_from_the_leaving_atom": 122}, {"atoms": "Si3–O6", "group": "O(Si)", "length_ang": 1.673, "bond_order": 0.68, "charge": -0.99, "hydrogen_bonds_accepted": 1, "angle_from_the_leaving_atom": 119}, {"atoms": "Si3–F10", "group": "F", "length_ang": 1.709, "bond_order": 0.51, "charge": -0.62, "hydrogen_bonds_accepted": 0, "angle_from_the_leaving_atom": 97}]}, {"point": "saddle 4", "what": "Between the two ends of its descents, Si3–C8 breaks, H27 moves from F9 to C8, H32 moves from O13 to F9 and H33 moves from O2 to O13.", "unstable_mode_per_cm": "1028i", "that_mode_mostly_changes": ["F9–H27", "C8–H27"], "free_energy_at_25_C_kJ_per_mol": {"ωB97M-V": 183.0, "PBE0-D3(BJ)": 183.7, "r²SCAN-D4": 164.6, "LC-ωPBE-D3(BJ)": 185.2, "ωB97M-V in C-PCM": 193.3}, "energy_without_thermal_terms_by_ωB97M-V_kJ_per_mol": 109.6, "centre": "Si3", "centre's_charge": 1.86, "centre's_neighbours": [{"atoms": "Si3–C8", "group": "CH₄, which leaves", "length_ang": 2.064, "bond_order": 0.44, "charge": -0.86}, {"atoms": "Si3–O2", "group": "O(Si)", "length_ang": 1.736, "bond_order": 0.56, "charge": -0.99, "hydrogen_bonds_accepted": 1, "angle_from_the_leaving_atom": 87}, {"atoms": "Si3–O4", "group": "O(Si)", "length_ang": 1.655, "bond_order": 0.69, "charge": -1.0, "hydrogen_bonds_accepted": 0, "angle_from_the_leaving_atom": 115}, {"atoms": "Si3–O6", "group": "O(Si)", "length_ang": 1.665, "bond_order": 0.69, "charge": -0.98, "hydrogen_bonds_accepted": 1, "angle_from_the_leaving_atom": 129}, {"atoms": "Si3–F10", "group": "F", "length_ang": 1.708, "bond_order": 0.5, "charge": -0.61, "hydrogen_bonds_accepted": 0, "angle_from_the_leaving_atom": 84}], "other_changing_bonds": [{"atoms": "C8–H27", "length_ang": 1.307, "bond_order": 0.47}, {"atoms": "F9–H27", "length_ang": 1.272, "bond_order": 0.29}, {"atoms": "F9–H32", "length_ang": 1.481, "bond_order": 0.18}, {"atoms": "O13–H32", "length_ang": 1.025, "bond_order": 0.65}]}, "the products' complex"], "barrier_at_25_C_kJ_per_mol": {"ωB97M-V": 183.0, "PBE0-D3(BJ)": 183.7, "r²SCAN-D4": 164.6, "LC-ωPBE-D3(BJ)": 185.2, "ωB97M-V in C-PCM": 193.3}}, "net_reaction": {"about": "That bond's reaction with the neutral reagent, between separate molecules in the continuum with no explicit water, each at 1 mol/L but for water, which is pure. Against eight measured equilibria, ωB97M-V's net reactions are 28 kJ/mol (109%) too favourable for the four in which HF replaces a borate's OH, and 6 (47%) off on average for the rest. Against the NBS tables (Wagman et al., J. Phys. Chem. Ref. Data 11, Suppl. 2, 1982), ωB97M-V in SMD hydrates a lone HF 14 kJ/mol (43%) too weakly, and a water 4 kJ/mol (16%) too strongly, which by itself makes the side with HF too high.", "smiles": "C[Si](O[SiH3])(O[SiH3])O[SiH3] + F >> C + F[Si](O[SiH3])(O[SiH3])O[SiH3]", "free_energy_at_25_C_kJ_per_mol": {"ωB97M-V": -127.2, "PBE0-D3(BJ)": -119.4, "r²SCAN-D4": -133.6, "LC-ωPBE-D3(BJ)": -120.0, "CCSD(T)": -130.6, "ωB97M-V in C-PCM": -133.4}, "energy_without_thermal_terms_by_ωB97M-V_kJ_per_mol": -124.4}, "other_saddles_or_held_points": {"about": "These are the structures' own B3LYP-D4 energies, with no thermal terms, above the reactants' complex. None is on the paths above.", "list": [{"between": ["the reactants' complex", "the products' complex"], "is_a_saddle": true, "energy_kJ_per_mol": 176.6, "changing_bonds_ang": ["Si–C 2.06", "Si–F 1.77", "C–H 1.33", "F–H 1.02", "O–H 1.32", "O–H 1.39"]}]}, "starts_in_the_search": 8328, "series": ["Si–CH₃, with OH or OSiH₃ on the centre, in which what changes is the number of OSiH₃ groups on the centre", "Si(OSiH₃)₃–CH₃ with each etchant"], "structures_ang": {"the separate cluster": ["C -0.436 2.514 -1.015", "Si -0.142 0.832 -0.345", "O -1.552 0.116 0.077", "Si -2.288 -0.923 1.121", "O 0.814 0.897 0.982", "Si 1.932 0.108 1.898", "O 0.594 -0.116 -1.459", "Si 0.783 -1.652 -2.021", "H 0.515 2.979 -1.320", "H -0.908 3.155 -0.255", "H -1.099 2.469 -1.893", "H -1.984 -0.538 2.520", "H -1.806 -2.304 0.877", "H -3.748 -0.852 0.884", "H 2.375 1.025 2.972", "H 1.325 -1.108 2.493", "H 3.090 -0.284 1.059", "H -0.543 -2.267 -2.273", "H 1.557 -1.586 -3.281", "H 1.519 -2.465 -1.022"], "the reactants' complex": ["Si -0.268 0.216 -2.443", "O 0.454 -0.112 -0.976", "Si 0.908 0.804 0.317", "O -0.467 1.196 1.138", "Si -1.277 2.606 1.497", "O 1.512 2.209 -0.239", "Si 2.755 3.144 -0.778", "C 2.071 -0.136 1.375", "F -0.244 -2.894 2.053", "F -1.294 -3.735 -1.653", "O -1.868 -1.193 1.663", "O -2.942 -1.730 -0.726", "O 0.645 -2.903 -0.493", "H -0.588 -1.083 -3.068", "H -1.495 1.014 -2.224", "H 0.678 0.977 -3.291", "H -2.467 2.220 2.285", "H -1.684 3.283 0.245", "H -0.398 3.497 2.289", "H 3.000 2.860 -2.211", "H 3.978 2.849 0.006", "H 2.370 4.562 -0.603", "H 2.397 0.485 2.224", "H 2.960 -0.438 0.799", "H 1.587 -1.042 1.771", "H -0.961 -2.136 1.897", "H -0.451 -3.393 -1.167", "H -1.409 -0.334 1.546", "H -2.296 -1.387 0.781", "H -2.447 -2.482 -1.114", "H -3.864 -2.027 -0.680", "H 0.421 -2.955 0.467", "H 0.683 -1.942 -0.686"], "saddle 1": ["Si 1.738 0.091 1.918", "O 1.119 0.050 0.382", "Si -0.205 -0.670 -0.326", "O -0.451 -2.243 0.087", "Si -1.218 -3.139 1.236", "O 0.609 -1.036 -1.827", "Si 1.334 -2.470 -2.249", "C -1.581 0.372 -1.002", "F 0.939 0.893 -3.324", "F -1.080 -0.281 1.540", "O -0.423 3.601 0.534", "O 1.521 2.486 -0.981", "O -1.684 2.000 2.010", "H 3.188 0.364 1.769", "H 1.135 1.181 2.717", "H 1.554 -1.209 2.600", "H -0.571 -3.003 2.561", "H -1.110 -4.552 0.798", "H -2.652 -2.778 1.334", "H 0.329 -3.518 -2.537", "H 2.251 -2.936 -1.182", "H 2.113 -2.193 -3.479", "H -2.541 0.087 -0.547", "H -1.662 0.269 -2.093", "H -1.408 1.433 -0.769", "H 0.032 4.270 1.069", "H -2.629 2.121 1.809", "H 0.277 3.205 -0.056", "H 0.802 0.102 -2.737", "H 1.544 1.613 -0.536", "H -1.142 2.647 1.384", "H 1.297 2.261 -1.903", "H -1.428 0.985 1.798"], "intermediate 1": ["Si 2.210 -0.768 1.292", "O 0.811 0.060 0.937", "Si -0.532 -0.426 0.016", "O -1.136 -1.948 0.305", "Si -2.196 -2.646 1.350", "O 0.626 -1.184 -1.202", "Si 0.569 -2.731 -1.790", "C -1.293 0.739 -1.225", "F 1.950 0.492 -2.286", "F -1.581 0.238 1.289", "O 0.894 2.680 1.071", "O 1.470 3.021 -1.380", "O -1.590 2.914 1.626", "H 2.718 -0.197 2.561", "H 1.918 -2.208 1.471", "H 3.232 -0.587 0.237", "H -1.758 -2.471 2.757", "H -2.222 -4.094 1.031", "H -3.563 -2.093 1.188", "H -0.752 -3.051 -2.383", "H 0.908 -3.737 -0.758", "H 1.594 -2.797 -2.863", "H -2.379 0.553 -1.260", "H -0.888 0.635 -2.240", "H -1.161 1.782 -0.899", "H -0.082 2.922 1.293", "H -1.769 3.169 2.545", "H 0.910 1.673 1.120", "H 1.388 -0.253 -1.829", "H 0.727 3.371 -1.897", "H 1.090 2.890 0.072", "H 1.625 2.113 -1.732", "H -1.738 1.940 1.584"], "saddle 2": ["Si 1.401 -0.095 -3.372", "O 1.119 0.300 -1.808", "Si 0.003 -0.227 -0.631", "O -0.949 -1.068 -1.700", "Si -2.265 -2.053 -1.607", "O -0.509 1.324 -0.268", "Si -0.095 2.744 -1.029", "C 1.539 -1.346 0.175", "F 1.944 0.820 1.427", "F -0.883 -0.826 0.719", "O -0.397 -1.559 3.316", "O -1.699 1.781 2.169", "O 0.385 0.899 3.354", "H 0.270 0.284 -4.255", "H 2.610 0.647 -3.810", "H 1.654 -1.551 -3.524", "H -3.417 -1.354 -0.986", "H -1.956 -3.277 -0.827", "H -2.619 -2.438 -2.993", "H -0.436 2.707 -2.470", "H -0.915 3.787 -0.368", "H 1.336 3.075 -0.852", "H 1.474 -1.869 1.138", "H 1.032 -2.031 -0.534", "H 2.566 -1.289 -0.210", "H 0.305 -2.221 3.409", "H 1.582 -0.146 0.710", "H -1.855 2.737 2.213", "H -0.589 -1.517 2.356", "H -0.462 1.333 2.959", "H -1.381 1.604 1.250", "H 1.072 0.909 2.586", "H 0.134 -0.086 3.463"], "the products' complex": ["Si 1.268 -1.349 -2.268", "O 1.239 -1.512 -0.629", "Si 0.608 -1.376 0.838", "O -0.690 -2.301 1.052", "Si -1.967 -3.123 0.401", "O 0.341 0.146 1.275", "Si 0.593 1.443 2.263", "C 3.468 1.070 -0.238", "F 1.724 -1.956 1.847", "F -2.232 2.989 0.660", "O -0.574 2.246 -1.463", "O -1.615 -0.268 -1.155", "O -3.031 0.720 0.876", "H 0.214 -2.190 -2.879", "H 1.086 0.066 -2.654", "H 2.598 -1.818 -2.722", "H -2.087 -4.401 1.139", "H -1.724 -3.395 -1.033", "H -3.206 -2.334 0.574", "H -0.612 1.646 3.098", "H 1.765 1.180 3.131", "H 0.843 2.635 1.426", "H 3.860 0.397 -1.013", "H 4.124 1.948 -0.147", "H 3.435 0.537 0.723", "H -1.205 0.608 -1.366", "H -1.050 2.657 -0.713", "H 0.362 2.265 -1.208", "H -2.578 2.036 0.795", "H -2.123 -0.510 -1.943", "H 2.455 1.395 -0.514", "H -2.740 0.304 1.702", "H -2.546 0.243 0.142"], "saddle 3": ["Si 1.040 -0.125 -2.479", "O 0.251 0.483 -1.172", "Si -0.073 0.075 0.396", "O -1.260 1.435 0.558", "Si -1.095 2.758 1.560", "O 0.839 0.761 1.594", "Si 2.265 0.558 2.388", "C -1.283 -1.292 0.743", "F 1.304 -1.257 0.254", "F 1.258 -3.565 1.063", "O -2.858 -0.779 -2.477", "O 3.982 -1.754 -0.388", "O -3.089 1.355 -1.030", "H 0.720 -1.558 -2.687", "H 0.583 0.646 -3.660", "H 2.507 0.038 -2.338", "H -1.104 2.368 2.987", "H -2.288 3.596 1.283", "H 0.122 3.541 1.246", "H 2.349 -0.782 3.015", "H 2.313 1.594 3.447", "H 3.413 0.750 1.470", "H -2.320 -0.932 0.772", "H -1.052 -1.755 1.716", "H -1.204 -2.081 -0.021", "H -2.235 1.395 -0.265", "H 1.244 -2.643 0.753", "H -2.296 -1.444 -2.048", "H -2.438 -0.608 -3.336", "H 3.059 -1.510 -0.182", "H 4.275 -1.067 -1.005", "H -2.996 0.516 -1.603", "H -3.934 1.282 -0.554"], "intermediate 2": ["Si -0.845 2.472 -1.016", "O -0.653 1.113 -0.049", "Si -0.685 -0.777 -0.717", "O -0.737 -0.016 -2.188", "Si -0.677 -0.442 -3.778", "O 0.814 -0.929 0.010", "Si 1.711 -2.289 0.345", "C -2.219 -1.046 0.292", "F 2.211 2.486 2.138", "F -0.613 -2.339 -1.408", "O -0.017 -1.177 3.334", "O 2.590 1.165 0.146", "O -0.312 1.399 2.455", "H 0.289 2.627 -1.951", "H -2.132 2.425 -1.738", "H -0.852 3.613 -0.068", "H -1.817 -1.319 -4.136", "H -0.759 0.814 -4.561", "H 0.596 -1.135 -4.091", "H 2.320 -2.834 -0.891", "H 2.784 -1.860 1.269", "H 0.873 -3.323 0.993", "H -3.050 -0.472 -0.150", "H -2.085 -0.679 1.320", "H -2.508 -2.105 0.326", "H 0.572 1.816 2.513", "H 1.867 0.496 0.060", "H -0.218 -1.315 4.273", "H -0.659 -1.732 2.863", "H 2.375 1.954 1.286", "H 2.570 1.689 -0.671", "H -0.534 1.235 0.970", "H -0.199 0.486 2.821"], "saddle 4": ["Si -0.887 -2.426 0.967", "O 0.029 -1.090 0.624", "Si 0.324 -0.345 -0.916", "O -0.766 -1.320 -1.691", "Si -1.317 -1.540 -3.229", "O -0.248 1.132 -0.403", "Si -0.136 2.659 -1.043", "C 2.239 -1.103 -0.780", "F 2.598 1.041 0.539", "F 0.900 0.327 -2.377", "O -0.432 1.905 3.410", "O -2.261 1.284 1.532", "O 1.254 0.269 2.472", "H -0.426 -3.609 0.203", "H -0.701 -2.682 2.416", "H -2.326 -2.189 0.704", "H -2.400 -2.548 -3.161", "H -0.234 -2.041 -4.109", "H -1.857 -0.274 -3.782", "H -0.934 2.761 -2.288", "H -0.704 3.570 -0.023", "H 1.267 3.039 -1.316", "H 2.596 -1.652 0.101", "H 1.660 -1.862 -1.345", "H 3.048 -0.831 -1.472", "H -0.185 2.835 3.287", "H 2.229 0.056 -0.176", "H -2.736 0.457 1.704", "H -1.187 1.742 2.781", "H 0.609 0.985 2.869", "H -1.599 1.068 0.839", "H 1.882 0.713 1.793", "H 0.698 -0.329 1.870"]}, "run_times": ["search by a learned potential (OrbMol-v2) plus a model of solvation (33 atoms): 748 s on 32 vCPUs (AMD EPYC).", "convergence of saddles, with the descents to their ends, by B3LYP-D4 in C-PCM water, in PySCF, 5 runs (33 atoms): 1,163 to 1,571 s each on 16 vCPUs (AMD EPYC, Intel Xeon).", "relaxation of the lowest candidates by B3LYP-D4 in C-PCM water, in PySCF, 4 runs (33 atoms): 723 to 847 s each on 16 vCPUs (AMD EPYC, Intel Xeon).", "vibrations by B3LYP-D4 in C-PCM water, in PySCF, 8 runs (33 atoms): 780 to 1,141 s each on 32 vCPUs (AMD EPYC, Intel Xeon).", "search by a learned potential (OrbMol-v2) plus a model of solvation, 3 runs (13 to 20 atoms): 159 to 353 s each on 16 vCPUs (AMD EPYC).", "relaxation of the lowest candidates by B3LYP-D4 in C-PCM water, in PySCF, 2 runs (17 to 20 atoms): 205 to 213 s each on 8 vCPUs (AMD EPYC).", "vibrations by B3LYP-D4 in C-PCM water, in PySCF, 2 runs (17 to 20 atoms): 227 to 328 s each on 16 vCPUs (AMD EPYC).", "relaxation of the lowest candidates by B3LYP-D4 in C-PCM water, in PySCF, 3 runs (2 to 13 atoms): 12 to 132 s each on 4 vCPUs (AMD EPYC).", "vibrations by B3LYP-D4 in C-PCM water, in PySCF, 3 runs (2 to 13 atoms): 7 to 175 s each on 4 vCPUs (AMD EPYC).", "search by a learned potential (OrbMol-v2) plus a model of solvation, 2 runs (2 to 5 atoms): 11 to 12 s each on 4 vCPUs (AMD EPYC).", "def2-TZVPD single points in PySCF, in four functionals in SMD water, and in ωB97M-V also in C-PCM and a vacuum, 8 runs (33 atoms): 768 to 1,075 s each on 8 vCPUs (AMD EPYC, Intel Xeon).", "def2-TZVPD single points in PySCF, in four functionals in SMD water, and in ωB97M-V also in C-PCM and a vacuum, 5 runs (2 to 20 atoms): 11 to 327 s each on 4 vCPUs (AMD EPYC)."]}